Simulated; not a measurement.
{"formula": "Sr6CuAu2", "space_group": "Pnnm", "property": "electric field gradients and quadrupole couplings", "method": {"name": "r²SCAN", "program": "dft", "known_error": "These runs use's own PAW data, which differ from the ground state's."}, "notes": ["The gradients are for atoms at rest. Vzz is the tensor's principal value of largest size. A coupling is the size of eQVzz/h, for the isotope's tabulated quadrupole moment Q (Stone, IAEA, INDC(NDS)-0833, 2021). A site's number counts its element's sites in the structure's order.", "Spin–orbit coupling is left out, which can move the gradients at and beside Au. In our tests it moved some heavy elements' by next to nothing, and Bi's in Bi₂Se₃ by over half."], "caution": "Some of these results are doubtful; see the notes after them.", "values": {"sites": {"Sr1": {"Vzz_1e21_V_per_m2": 0.92, "asymmetry": 0.78, "isotope": "87Sr", "quadrupole_coupling_size_MHz": 6.8, "highest_NQR_line_MHz": 1.08}, "Sr2": {"Vzz_1e21_V_per_m2": 4.62, "asymmetry": 0.93, "isotope": "87Sr", "quadrupole_coupling_size_MHz": 34.1, "highest_NQR_line_MHz": 5.26}, "Cu": {"Vzz_1e21_V_per_m2": -0.74, "asymmetry": 0.57, "isotope": "63Cu", "quadrupole_coupling_size_MHz": 3.91, "highest_NQR_line_MHz": 2.06}, "Au": {"Vzz_1e21_V_per_m2": 1.94, "asymmetry": 0.32, "Vzz_axis": "at 74° to its shortest bond (to Sr)", "isotope": "197Au", "quadrupole_coupling_size_MHz": 25.6, "highest_NQR_line_MHz": 13.0}}}, "structure": {"cell": {"a": 7.23, "b": 7.75, "c": 13.293}, "sites": [["Sr", "4g", 0.2317, 0.3349, 0], ["Sr", "8h", 0.2439, 0.8318, 0.1643], ["Cu", "2a", 0, 0, 0], ["Au", "4f", 0, 0.5, 0.1752]], "relaxed_in": "r²SCAN", "starting_structure": "a calculated one from the Alexandria database"}, "ground_state": {"method": "r²SCAN", "program": "dft", "energy_above_hull_meV_per_atom": 45, "magnetic_order": "none", "kind_of_order_is_decided_in_this_method": false}, "notes_on_the_results": {"notes": ["At Au, a coarser mesh of k-points changes the gradient by 7%.", "By Löwdin's projections in the DFT code, Au's d orbitals hold 9.69 electrons, and dxy + dx²−y² − (dxz + dyz)/2 − dz² is 0.00, with z along the axis of Vzz. These counts move charge from anions to cations, so they compare only between sites with like neighbours, and to about 0.03 electron. A positive imbalance makes Vzz more positive, but uneven p orbitals, which aren't counted, often outweigh it.", "The gradient at Au is less sure than the known error says. Those of linear gold(I) were 11 to 38% too small, and those of square-planar gold(III) up to 1.9 mm/s off, most of all where the measured one is near zero.", "At Sr1, Sr2 and Cu, a coarser mesh of k-points may change the gradient by up to a quarter, or by 0.04 × 10²¹ V/m² where it is small.", "Where the asymmetry is near 1, Vzz's sign and axis say little."]}, "run_times": {"this_property": ["r²SCAN single point with electric field gradients (18 atoms, 280 k-points): 3.0 min on 4 vCPUs (Intel Xeon).", "r²SCAN single point with electric field gradients on a coarser k-mesh as a check (18 atoms, 120 k-points): 3.6 min on 4 vCPUs (Intel Xeon).", "r²SCAN single point (18 atoms, 120 k-points): 39 s on 16 vCPUs (Intel Xeon).", "Together these used 37 vCPU-minutes."]}}